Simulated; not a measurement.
{"material": "amorphous Si₅₃Mg₃₁Sr₁₆ oxide", "nominal_atomic_percent": {"Mg": 12.25, "O": 60.47, "Si": 20.95, "Sr": 6.32}, "how_its_cells_were_made": "The learned potential PET-MAD-S 1.6 cooled 6 melts of about 100 atoms (starting temperature 3700 to 4400 K) at 82 to 97 K/ps, with its pressure corrected to DFT's, to 45% of their starting temperature, and then to 300 K in a few ps. VASP, in r²SCAN+rVV10 without spin, then relaxed each glass's atoms and volume at 0 K. Springs kept the hot anions from pairing. So fast a quench leaves more disorder than a real glass has, and the composition may really crystallise or unmix.", "cell": "Number 2 of 6. One cell's values scatter about the glass's.", "atoms_in_the_cell": {"Mg": 12, "O": 61, "Si": 21, "Sr": 7}, "structure": {"method": "A learned potential's quench, last relaxed in r²SCAN+rVV10 by our DFT code.", "cubic_cell_side_angstrom": 10.89, "positions_angstrom": {"Mg": [[6.85, 4.49, 0.01], [0.79, 8.25, 4.21], [3.98, 9.94, 7.04], [2.64, 3.79, 10.55], [6.31, 7.99, 5.83], [5.57, 5.44, 3.71], [7.84, 10.32, 7.98], [7.06, 7.57, 9.34], [2.34, 5.46, 4.08], [1.05, 10.77, 6.27], [4.93, 1.67, 0.32], [6.45, 2.09, 3.33]], "O": [[8.04, 9.26, 6.36], [6.64, 2.43, 10.71], [2.1, 6.2, 10.7], [1.41, 5.66, 8.33], [8.68, 3.59, 0.55], [0.61, 1.57, 5.31], [5.09, 2.74, 1.97], [0.93, 4.06, 4.31], [1.47, 6.5, 2.55], [7.97, 4.69, 6.44], [1.86, 8.49, 0.92], [5.05, 0.82, 9.07], [0.09, 10.31, 0.22], [1.42, 3.1, 9.08], [2.83, 1.9, 0.31], [9.39, 3.0, 4.99], [10.0, 7.94, 7.4], [0.23, 3.73, 6.86], [8.52, 9.62, 1.01], [2.75, 2.16, 2.9], [8.7, 7.39, 2.45], [9.3, 9.66, 9.29], [3.89, 9.42, 9.02], [5.04, 0.88, 4.17], [6.98, 6.71, 4.47], [5.14, 2.59, 7.2], [4.18, 6.87, 4.15], [7.33, 4.82, 8.96], [2.68, 9.16, 4.52], [7.52, 0.81, 4.74], [0.34, 7.74, 9.62], [7.52, 1.37, 8.02], [4.17, 4.05, 9.36], [8.99, 5.2, 3.88], [5.47, 6.79, 10.22], [6.81, 3.79, 4.23], [7.89, 1.53, 2.12], [6.35, 8.13, 1.48], [0.39, 2.04, 1.67], [5.71, 0.08, 6.68], [2.89, 4.37, 1.49], [2.09, 10.83, 1.81], [10.59, 9.66, 5.44], [5.31, 5.12, 7.19], [3.93, 7.21, 1.44], [6.54, 9.5, 9.24], [2.94, 3.98, 7.03], [2.75, 0.47, 6.94], [10.6, 5.12, 10.32], [0.69, 9.97, 8.09], [5.93, 9.4, 4.58], [1.9, 6.91, 5.4], [6.0, 5.49, 1.61], [9.53, 7.5, 4.87], [3.95, 4.21, 3.9], [0.06, 9.38, 2.75], [6.95, 7.0, 7.48], [4.21, 8.09, 6.48], [4.94, 10.55, 0.41], [8.93, 1.04, 10.6], [8.27, 7.23, 10.75]], "Si": [[3.28, 7.76, 5.14], [8.46, 6.74, 3.9], [8.21, 4.14, 4.91], [0.72, 6.17, 9.76], [7.98, 8.07, 1.17], [5.43, 6.84, 0.94], [1.49, 4.09, 7.83], [6.94, 5.39, 7.52], [6.16, 0.03, 5.0], [2.32, 6.97, 1.28], [5.15, 10.15, 9.77], [8.0, 2.12, 0.65], [0.96, 9.69, 1.49], [5.96, 1.32, 7.79], [10.61, 8.82, 8.6], [0.12, 3.11, 5.3], [9.39, 10.4, 10.79], [9.48, 8.65, 6.03], [1.9, 1.57, 1.64], [4.42, 3.91, 7.8], [3.74, 3.44, 2.49]], "Sr": [[3.71, 6.97, 8.61], [9.3, 3.35, 8.99], [3.24, 2.08, 5.26], [9.64, 0.56, 3.64], [10.62, 4.42, 1.9], [4.39, 9.61, 2.68], [2.18, 0.54, 9.26]]}}, "density": {"method": "The volume that VASP's r²SCAN+rVV10 gave after the learned potential's quench.", "known_error": "It was 4% from the measured density (root mean square) in 45 oxide glasses and dense films.", "g_per_cm3": 3.18}, "thermal_conductivity": {"method": "Calculated by the harmonic theory of Allen and Feldman, in r²SCAN+rVV10 without spin, by our plane-wave PAW DFT code. That relaxed the cell's atoms again at its volume, to 0.003 eV/Å, and found its force constants by perturbation theory, at 500 eV and Γ. They were interpolated to 4×4×4 wavevectors, with the long-ranged forces of the Born charges. A mode's diffusivity sums its couplings to the others by the heat flux, and we gave that sum's delta function a Gaussian's standard deviation of 1.3 meV, which is four spacings of the lower half of the modes. The modes have Bose–Einstein statistics, and the structure is frozen at every temperature. Anharmonicity, the long free paths of sound waves, any electrons' heat and a film's interfaces are left out.", "known_error": "It usually reads low, and it failed its check on films. For about 55 bulk oxide glasses at room temperature, it gave a median 0.8 of the measured value, and 0.65 to 1.1 for eight in ten. About a quarter of those were measured as diffusivities, which we multiplied by our own heat capacities. For 19 oxide and nitride films the median was 0.8 too, but that range was 0.5 to 1.6, and it predicted the changes between one laboratory's films no better than assuming none. In–Zn and In–Ga–Zn oxides read 0.45 to 0.75, and no oxide of Hf or Zr could be checked. Other temperatures are nearly unchecked, and the cold values can be much lower still, as Si₃N₄'s was at 100 K.", "at_300_k_w_per_m_k": 0.879, "along_x_y_and_z_at_300_k_w_per_m_k": [0.797, 0.962, 0.877], "by_temperature_w_per_m_k": {"100 K": 0.447, "150 K": 0.622, "200 K": 0.739, "250 K": 0.82, "300 K": 0.879, "400 K": 0.955, "500 K": 1.0, "600 K": 1.03}}, "dielectric_response": {"method": "Perturbation theory in r²SCAN+rVV10 by our DFT code, on a shifted 2×2×2 mesh, with the ions' part from the harmonic modes at Γ. One soft mode can dominate that part in a cell.", "known_error": "These weren't themselves checked against measurements. In 356 oxide cells both constants were a median 2% above those of a method in VASP, whose static constant erred by about 25% against measured oxides. That one was 1.6 to 1.8 times too high for five of nine films with much La or Zr, and only 0.4 to 0.6 of the four highest measured constants, those of Nb₂O₅, SrTa₂O₆, LaLuO₃ and a bismuth borate.", "electronic_dielectric_constant": 2.63, "static_dielectric_constant": 8.28, "mean_born_charges_e": {"Mg": 2.0, "O": -1.73, "Si": 3.06, "Sr": 2.47}}, "run_times": ["r²SCAN+rVV10 relaxation, perturbation theory with a field and Allen–Feldman sums in our DFT code (101 atoms): 478 s on 16 vCPUs (AMD EPYC)."]}